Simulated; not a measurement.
{"formula": "Er2Ge2O7", "space_group": "P4_12_12", "property": "point defect", "of": {"defect": "O vacancy", "site": ["O", "8b", 0.0342, 0.0778, 0.872]}, "method": {"name": "r²SCAN supercell at one k-point, searched from several starting structures in PBEsol, corrected for its size, and set against HSE06's band edges", "program": "VASP 6.6.1, with our DFT code for the band edges and the permittivity, and pydefect 0.10.1 for the correction", "known_error": "Seven anion vacancies' levels were 0.6 eV from measured ones on average; formation energies were 0.5 eV off for Schottky and Frenkel pairs, nearly all in halides, and a like calculation of neutral oxygen vacancies was 0.8 eV off."}, "notes": ["Aligned by the mean electrostatic potential, HSE06's valence-band top lies 0.79 eV below r²SCAN's, and its conduction-band bottom 0.34 eV above r²SCAN's, whose gap is 4.65 eV with the supercell's settings. The 4f electrons of Er are held in the core, so any band edge, level or trapping that they would bring is left out. Unless it is said below, a deep level stays put while those edges move, so its depth changes by that edge's shift.", "The remaining notes are on the crystal's structure and ground state.", "A real form can lie above another if it is made at high pressure or temperature. DFT can also misrank two forms, as r²SCAN puts rutile above anatase, and hcp Co above bcc.", "Er is calculated as trivalent, with its 4f electrons held in the core, so their moment and levels are left out. Its PAW file is pslibrary's, regenerated with an added f projector that was set by agreement with VASP.", "The gap in r²SCAN is usually too narrow, but the 4f levels that are left out, above all Pr's and Tb's, can really lie inside a wide gap, and make the real one narrower still."], "caution": "Some of these results are doubtful; see the notes after them.", "values": {"host_band_gap_eV": 5.77, "stable_charges": [2, 0], "further_charges_may_be_stable": true, "transition_levels": [{"charges": "+2/0", "above_valence_band_eV": 2.76, "below_conduction_band_eV": 3.01}], "formation_energy_with_fermi_level_at_valence_band_top_eV": {"+2": -4.56, "+1": -1.54, "0": 0.96}, "formation_energy_with_fermi_level_in_mid_gap_eV": 0.96, "growth_for_these_energies": {"favours_the_defect": "most", "chemical_potentials_from_elements_at_0_K_eV": {"O": -2.95}, "in_equilibrium_with": ["elemental Ge", "solid Er₂GeO₅ (structure by analogy)"]}, "opposite_growth": {"chemical_potentials_from_elements_at_0_K_eV": {"O": -1.1}, "in_equilibrium_with": ["O₂ gas at 1000 K and 1 bar"], "adds_to_formation_energy_eV": 1.85}, "capture_of_a_carrier": {"charge_before": 1, "captures": "hole", "zero_phonon_line_eV": 3.02, "relaxation_energy_eV": 2.39, "mean_phonon_energy_meV": 30, "huang_rhys_factor": 79.8, "classical_barrier_to_nonradiative_capture_eV": 0.04, "emission_peak_if_radiative_eV": null, "emission_width_at_300_K_eV": null}}, "structure": {"cell": {"a": 6.754, "c": 12.304}, "sites": [["Er", "8b", 0.1265, 0.3546, 0.1145], ["Ge", "8b", 0.1005, 0.151, 0.6315], ["O", "4a", 0.8041, 0.8041, 0], ["O", "8b", 0.0342, 0.0778, 0.872], ["O", "8b", 0.0645, 0.6623, 0.179], ["O", "8b", 0.1432, 0.3192, 0.2942]], "relaxed_in": "r²SCAN", "starting_structure": "a measured one from the Crystallography Open Database"}, "ground_state": {"method": "r²SCAN", "program": "our DFT code", "energy_above_hull_meV_per_atom": 16, "magnetic_order_without_4f_moments": "none"}, "notes_on_the_results": {"notes": ["Charges from +2 to 0 were calculated, in a supercell of 88 atoms whose images lie 9.6 Å apart. There, at one mean-value k-point, away from Γ, VASP relaxed eight defect structures with PBEsol, and then, with r²SCAN, the best at each charge that the defect held. A relaxation stops, often at its first step in the second functional, once it is predicted to gain under 4 meV more in the first or 8 meV in the second, and that gain is counted. One that runs out of steps may have up to 50 meV left. The size correction (after Kumagai and Oba) uses a static permittivity of 10.1 to 11.7 by axis. Of three sites it is on the one that is lowest at a charge of +2, by 0.18 and 0.78 eV in PBEsol. Its other charges were started only there, and on another site its levels may differ. Of the four sites that O has, only three were calculated.", "The level (+2/0) takes more than one electron at once (negative U), and there the charge +1 lies 0.26 eV higher.", "At a charge of +2, one Ge atom nearby moves 1.0 Å away from the site, and then has 4 O at 1.73 to 1.90 Å. At a charge of 0, its nearest Ge (at first 1.74 Å away) moves about 0.35 Å inwards.", "At a charge of +1 the defect can capture a hole from the valence-band top, which frees 3.02 eV. The atoms then move, by 10.8 amu^½ Å in mass-weighted distance, and give 2.39 eV to phonons, so the emission peaks at 0.62 eV. Of that relaxation, 0.32 eV is the correction for the cell's size, mostly for the ions' polarisation beyond it. The motion and its forces are only those within the cell. By the forces that set off that motion, the phonons' mean energy is 30 meV, and so the Huang–Rhys factor is 80. That makes the band 0.63 eV wide at half its height in the cold, and 0.87 eV at 300 K. The two states' parabolas cross 0.04 eV up, which is the classical barrier to capture without light. Any error in HSE06's gap passes into these energies. This capture is at the level (+2/+1), 3.02 eV above the valence-band top and 2.76 eV below the conduction-band bottom. That isn't among the levels above, since the state at a charge of +1 misses being stable by 0.26 eV where it comes nearest. In that state, with one unpaired electron and 56% of the atoms' spin on one Ge and one O, its nearest Ge (at first 1.74 Å away) moves about 0.05 Å inwards. Stiff modes rule the phonons' mean energy, so the Huang–Rhys factor is a lower bound. By these energies so much of what the capture frees goes to phonons that it would hardly give light, so its peak and width are only for information. The hole is taken from its band's edge, though by this method it first traps itself in this crystal, by 0.91 eV, which would lower the zero-phonon line by as much. In our tests in GaN, this method's emission peaks were 0.15 to 0.9 eV too low.", "No run was made at a negative charge, since the search stops where PBEsol shows no level of the defect's own for more electrons, so such a state isn't ruled out.", "O₂ is taken as no richer than at 1000 K and 1 bar, and all else is at 0 K. With the Fermi level less than 2.28 eV above the valence-band top its energy is below zero, so it would form until it had pushed the Fermi level back.", "Only the nearest neighbours are listed, so longer bonds may be left out. HSE06 often makes so wide a gap too narrow, by a few tenths of an eV or, in the widest, by over 2 eV, so levels may lie further from one edge or both than is given, and one just inside the true gap may be missed. The edges' error also passes into the formation energies of charged states, and of those with a shallow or localised carrier.", "The remaining notes are on the crystal's structure and ground state.", "The crystal lies 16 meV per atom above another structure of this formula, one built by analogy with a form of Ho₂Ge₂O₇, in space group Fd-3m."]}, "run_times": {"this_property": ["Our DFT code, r²SCAN single point (44 atoms, 16 k-points): 27 s on 4 vCPUs (Intel Xeon).", "Our DFT code, HSE06 single point (44 atoms, 8 k-points): 1.7 min on 16 vCPUs (Intel Xeon).", "Our DFT code, r²SCAN single point with band energies (44 atoms, 75 k-points, bands at 4 k-points): 20 s on 16 vCPUs (Intel Xeon).", "Our DFT code, r²SCAN DFPT Γ-point phonons, permittivity and Born charges with their ground state (44 atoms, 16 k-points, 72-point k-mesh for the field's response in a reduced basis): 38 min on 16 vCPUs (Intel Xeon).", "pydefect, finite-size charge corrections, 10 runs: 2 to 3 s each on 4 vCPUs, summing to 23 s.", "Its runs, timed or not, include those on the perfect crystal, and any on an element, but not those behind its hull of competing phases."]}}